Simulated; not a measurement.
{"formula": "PbBiVO5", "space_group": "C2/m", "property": "refractive index and optical absorption", "method": {"name": "r²SCAN by independent particles, moved to HSE06's gap, without excitons, local fields, phonons or spin–orbit coupling", "program": "dft", "known_error": "In our tests on 54 crystals with direct gaps over 1.2 eV, it missed the refractive index measured below the gap by 3% on average, while Abbe numbers were about a quarter too high, and absorption near the edge was often only half the measured."}, "notes": ["If p, d or f levels of Pb and Bi form a band edge, spin–orbit coupling mixes them, which can brighten a weak or forbidden transition, though not one that parity forbids, and can shrink the spread between polarisations.", "The onsets share the error of HSE06's gap. In our tests on 25 oxides of early transition metals to which it gave 2 to 4 eV, HSE06 missed the measured gap, mostly an edge of absorption, by 0.4 eV on average, and was usually too wide.", "Coordinates of k are in the reciprocal axes of the conventional cell.", "The remaining notes are on the crystal's structure and ground state.", "A real form can lie above another if it is made at high pressure or temperature. DFT can also misrank two forms, as r²SCAN puts rutile above anatase, and hcp Co above bcc.", "With spin–orbit coupling a gap in r²SCAN is usually too narrow, so it needn't be nearer the real one than the gap without."], "caution": "Some of these results are doubtful; see the notes after them.", "structure": {"cell": {"a": 13.316, "b": 5.561, "c": 7.119, "beta": 112.45}, "sites": [["Pb", "4i", 0.1586, 0, 0.1203], ["Bi", "4i", 0.4877, 0, 0.7473], ["V", "4i", 0.1638, 0, 0.6534], ["O", "4g", 0, 0.2645, 0], ["O", "4i", 0.092, 0, 0.3977], ["O", "4i", 0.3003, 0, 0.7069], ["O", "8j", 0.1367, 0.2484, 0.7708]], "relaxed_in": "r²SCAN", "starting_structure": "a calculated one from the Materials Project"}, "values": {"refractive_index_at_long_wavelengths": 2.26, "electronic_permittivity": 5.1, "refractive_index_at_589_nm": 2.34, "refractive_index_at_589_nm_by_polarisation": {"at 45° from a": 2.31, "along b": 2.31, "at 23° from c": 2.4}, "birefringence_at_long_wavelengths": 0.083, "birefringence_at_589_nm": 0.09, "abbe_number": 21, "onset_of_direct_absorption_at_1_per_μm_eV": 3.95, "onset_above_band_gap_eV": 0.26, "onset_of_direct_absorption_at_10_per_μm_eV": 4.42, "direct_absorption_at_589_nm_per_μm": 0, "efficiency_of_an_ideal_solar_cell_0.5_μm_thick_by_direct_absorption_percent": 0.0}, "ground_state": {"method": "r²SCAN", "program": "dft", "energy_above_hull_meV_per_atom": 9, "magnetic_order": "none"}, "notes_on_the_results": {"notes": ["Every transition is moved up by 0.86 eV, which makes the least direct gap 3.92 eV, as in HSE06. The band gap in HSE06 is 3.69 eV, and without phonons nothing is absorbed between the two.", "The transition across r²SCAN's least direct gap, at the zone-boundary point k = (1, 0, −0.5), is weak: its Kane energy 2|p|²/m is 0.76 eV, as a mean over polarisations. The first transition at that point whose mean Kane energy is 1 eV or more lies 1.13 eV higher.", "Some polarisation reaches 1 per μm at 3.92 eV, and at 4.15 eV all of them do, a spread of 0.22 eV. The first polarisation lies at 50° from c and the last at 26° from a, 88° apart.", "Up to 11 eV, the mean ε₂, smoothed by 0.1 eV, has a peak of 9.2 at 7.8 eV.", "Spin–orbit coupling, which is left out, narrows the least direct gap by 0.15 eV, and may move the onsets by as much.", "The remaining notes are on the crystal's structure and ground state.", "The crystal lies 9 meV per atom above another structure of this formula, one from the Materials Project in space group P-1.", "Without spin–orbit coupling, a wide gap in r²SCAN of an oxide of Bi is typically within about 10% of the measured edge of absorption."]}, "run_times": {"this_property": ["HSE06 single point with band energies (16 atoms, 48 k-points, bands at 3 k-points): 30 s on 16 vCPUs (AMD EPYC).", "r²SCAN single point with independent-particle optics, 2 runs (16 atoms, 72 k-points): 25 s (1 k-point for the optics, 37 empty bands) and 5.2 min (62 empty bands, k·p interpolation between the k-points) on 4 vCPUs (AMD EPYC).", "Together these used 31 vCPU-minutes."]}}